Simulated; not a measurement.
{"formula": "YCo3H2", "space_group": "R-3m", "property": "plasma frequency and Fermi velocity", "method": {"name": "r²SCAN", "program": "The DFT code and BoltzTraP2 26.3.1", "known_error": "In our tests on 28 metals, its plasma frequencies missed the measured ones by 13% in the median and were mostly too high, most of all in the magnets Fe and FeSn, at 1.7 and 2.6 times the measured."}, "notes": ["BoltzTraP2 interpolated the bands from 132 irreducible k-points. The sums over the Fermi surface are at 300 K, without spin–orbit coupling. The plasma frequency is Drude's, unscreened. All electrons are taken to have one mean free path λ, which isn't calculated. Correlations that make electrons heavier are left out.", "These are the figures of the magnetic order that is given, and can change much with that order.", "The remaining notes are on the crystal's structure and ground state.", "r²SCAN can give a metal moments that are too large, or that the real one lacks, and can choose the wrong order.", "r²SCAN puts the magnetic metals Cr, Fe and Co too low in energy beside many of their compounds, so this crystal's energy above the hull may be too high."], "structure": {"cell": {"a": 4.927, "c": 27.603}, "sites": [["Y", "3a", 0, 0, 0], ["Y", "6c", 0, 0, 0.129], ["Co", "3b", 0, 0, 0.5], ["Co", "6c", 0, 0, 0.3283], ["Co", "18h", 0.164, 0.836, 0.4047], ["H", "18h", 0.1648, 0.8352, 0.4674]], "relaxed_in": "r²SCAN", "starting_structure": "a calculated one from the Materials Project"}, "values": {"plasma_frequency_eV": 2.46, "rms_fermi_velocity_1e5_m_per_s": 3.1, "resistivity_times_mean_free_path_1e-16_ohm_m2": 28.9, "lowest_plasma_frequency_eV": 1.08, "highest_plasma_frequency_eV": 2.91, "resistivity_times_mean_free_path_along_best_axis_1e-16_ohm_m2": 20.8, "resistivity_times_mean_free_path_along_worst_axis_1e-16_ohm_m2": 131, "spin_polarisation_of_current_percent": 42}, "ground_state": {"method": "r²SCAN", "program": "dft", "energy_above_hull_meV_per_atom": 201, "magnetic_order": "ferrimagnetic"}, "notes_on_the_results": {"notes": ["The plasma frequency is 2.91 eV in the ab plane and 1.08 along c, with a root mean square of 2.46.", "The resistivity times λ is 20.8 × 10⁻¹⁶ Ω m² in the ab plane and 131 along c, with a harmonic mean of 28.9.", "The mean plasma frequency is 2.07 eV for the majority spin and 1.32 eV for the minority spin, which add in squares. In these sums the two spins have 0.08 and 0.18 states per eV and atom, with root-mean-square velocities of 4.65 and 2.02 × 10⁵ m/s. With one relaxation time, the current's spin polarisation is 42%, in favour of the majority spin."]}, "run_times": {"this_property": ["r²SCAN single point with band energies, 3 runs (18 atoms, 500 k-points, spin-polarised): from 17 s (bands at 50 k-points) to 56 s (bands at 320 k-points) on 16 vCPUs (AMD EPYC), summing to 1.7 min.", "BoltzTraP2, band interpolation and Boltzmann transport, 2 runs (18 atoms, 16 bands): 7 s (132 irreducible k-points) and 8 s (50 irreducible k-points) on 4 vCPUs (AMD EPYC).", "Together these used 29 vCPU-minutes."]}}